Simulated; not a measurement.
{"formula": "Ag2Pd(SO4)2", "space_group": "P-1", "property": "surface energy and band edges", "of": {"face": "(0 1 0)", "termination": "O, with AgSO at 1.43 Å beneath it as cut"}, "method": {"name": "r²SCAN on a slab, with HSE06 for the band edges that are marked so", "program": "dft", "known_error": "In our tests on ten faces, ionisation energies were on average 0.4 eV off in HSE06 and 0.8 in r²SCAN, and up to 1.1 and 1.7 too low (MgO), and seven faces' affinities 0.3 and 0.4 eV off on average, and up to 0.9 and 1.2; the surface energy is untested."}, "notes": ["The cut isn't flat, but goes round some atoms.", "The cut breaks 18.2 Ag–O (2.46 to 2.71 Å) bonds per nm², for the two new faces together.", "The slab is bare and stoichiometric. A learned potential (PET-OMat) chose its cut and starting positions, from which r²SCAN relaxed it, with its middle held. A reconstruction may have been missed.", "The remaining notes are on the crystal's structure and ground state.", "r²SCAN puts Cu's and Ag's filled d levels too high, so such a compound's gap is typically 0.8 to 1.5 eV too narrow, and can close."], "values": {"surface_energy_J_per_m2": 0.45, "ionisation_energy_eV": 7.26, "electron_affinity_eV": 5.53, "ionisation_energy_hse06_eV": 8.24, "electron_affinity_hse06_eV": 5.01, "gap_at_face_eV": 1.73, "tensile_surface_stress_averaged_over_directions_N_per_m": 1.1, "outer_atoms_move_out_from_slab_middle_A": {"O": 0.08}}, "structure": {"cell": {"a": 4.804, "b": 6.23, "c": 6.906, "alpha": 75.17, "beta": 83.06, "gamma": 67.78}, "sites": [["Ag", "2i", 0.3355, 0.2907, 0.2975], ["Pd", "1a", 0, 0, 0], ["S", "2i", 0.3825, 0.3004, 0.7842], ["O", "2i", 0.2175, 0.549, 0.6911], ["O", "2i", 0.2296, 0.2196, 0.9794], ["O", "2i", 0.32, 0.7069, 0.1554], ["O", "2i", 0.4257, 0.1389, 0.653]], "relaxed_in": "r²SCAN", "starting_structure": "a guess, made by putting other elements into another crystal's structure, and relaxing or resizing it with learned potentials", "slab": {"atoms": 39, "thickness_A": 16.8, "surface_cell": {"a": 4.8, "b": 6.91, "gamma": 96.9}}}, "ground_state": {"method": "r²SCAN", "program": "dft", "energy_above_hull_meV_per_atom": 0, "magnetic_order": "none"}, "run_times": {"this_property": ["The learned potential PET-OMat, first guess at the structure, which DFT may not use (13 atoms): 10 s on 4 vCPUs (AMD EPYC).", "The learned potential PET-OMat, screening and relaxations of candidate slabs, 3 runs (at most 128 atoms): from 84 s (1 face) to 7.5 min (16 faces) on 16 vCPUs (Intel Xeon), summing to 10 min.", "r²SCAN relaxation in a fixed cell, 6 runs (cell with vacuum): from 23 s (26 atoms, 12 k-points, 8 steps) to 74 s (39 atoms, 12 k-points, 5 steps) on 16 vCPUs, summing to 3.7 min.", "r²SCAN single point, 6 runs (cell with vacuum): from 9 s (26 atoms, 20 k-points) to 27 s (65 atoms, 15 k-points) on 16 vCPUs, summing to 1.7 min.", "r²SCAN single point, 6 runs: from 9 s (26 atoms, 6 k-points, cell with vacuum) to 25 s (39 atoms, 6 k-points, cell with vacuum) on 4 vCPUs (AMD EPYC), summing to 80 s.", "r²SCAN single point with band energies, 3 runs (bands at 29 k-points, cell with vacuum): from 31 s (39 atoms, 15 k-points) to 3.5 min (65 atoms, 15 k-points) on 16 vCPUs, summing to 4.7 min.", "r²SCAN single point with band energies, 2 runs (13 atoms, bands at 1 k-point): 10 s (48 k-points) and 11 s (60 k-points) on 4 vCPUs (AMD EPYC).", "HSE06 single point with band energies (13 atoms, 60 k-points, bands at 5 k-points): 20 s on 16 vCPUs (AMD EPYC).", "HSE06 single point, 3 runs (6 k-points, cell with vacuum): from 21 s (26 atoms) to 47 s (39 atoms) on 16 vCPUs (AMD EPYC), summing to 93 s.", "Together these used 6.1 vCPU-hours.", "These runs were for 3 cuts of its faces together."]}}